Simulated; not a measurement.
{"formula": "Ag6AuIn", "space_group": "P-6m2", "property": "electric field gradients and quadrupole couplings", "method": {"name": "r²SCAN", "program": "dft", "known_error": "In our tests on 74 crystals, 83 quadrupole couplings of various elements lay typically 10% from the measured ones, and within 25% four times in five, though small ones can be far off."}, "notes": ["Spin–orbit coupling is left out, which can move the gradients at and beside Au and In. In our tests it moved some heavy elements' by next to nothing, and Bi's in Bi₂Se₃ by over half."], "caution": "Some of these results are doubtful; see the notes after them.", "values": {"sites": null}, "structure": {"cell": {"a": 5.864, "c": 4.781}, "sites": [["Ag", "3j", 0.5016, 0.4984, 0], ["Ag", "3k", 0.8326, 0.1674, 0.5], ["Au", "1a", 0, 0, 0], ["In", "1d", "1/3", "2/3", 0.5]], "relaxed_in": "r²SCAN", "starting_structure": "a calculated one from the Alexandria database"}, "ground_state": {"method": "r²SCAN", "program": "dft", "energy_above_hull_meV_per_atom": 20, "magnetic_order": "none"}, "notes_on_the_results": {"notes": ["The gradients are for atoms at rest. Vzz is the tensor's principal value of largest size, in 10²¹ V/m², and η its asymmetry. C_Q is the size of eQVzz/h, for ¹⁹⁷Au, which has spin 3/2 and Q = +547 mb (Stone, IAEA, INDC(NDS)-0833, 2021). A site's number counts its element's sites in the structure's order. None is given as a value, since a gradient at Au didn't settle.", "The gradient at Au didn't settle, since its Vzz of about +0.37 changes by 0.45 on a coarser mesh of k-points.", "Vzz at other sites: Ag1 −1.19, Ag2 +1.77, In +0.43. Vzz at In is unsure, since it changes much with the k-points.", "At another element's site that isn't called unsure, a coarser mesh of k-points may change the gradient by up to a quarter, or by 0.04 × 10²¹ V/m² where it is small."]}, "run_times": {"this_property": ["r²SCAN single point with electric field gradients (8 atoms, 3,332 k-points, 800 eV cutoff): 43 s on 16 vCPUs (AMD EPYC).", "r²SCAN single point with electric field gradients (8 atoms, 1,573 k-points, 800 eV cutoff): 85 s on 4 vCPUs (AMD EPYC).", "Together these used 17 vCPU-minutes."]}}